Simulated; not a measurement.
{"pair": "Kr–La", "atomic_numbers": [36, 57], "series": ["Short-range repulsion between Kr and another atom", "Short-range repulsion between La and another atom"], "about": "The energy of two neutral atoms as they're pushed together, over that of the separate atoms in the same method. It sets how an ion scatters and slows in plasma etching, sputtering and implantation. Each value is that of the lowest electronic state found with the nuclei at rest. A real collision can be too fast to stay in that state, and can eject electrons, and in a solid the neighbours change the last few eV.", "method": "All-electron calculations in PySCF, spin-unrestricted, with scalar relativity (spin-free X2C), Gaussian nuclei, density fitting and no spin–orbit coupling. The basis is Dyall's uncontracted all-electron triple-zeta one, to which we added even-tempered diffuse functions, and d and f functions in its gaps. It has no counterpoise correction. Of the functionals, r²SCAN is the main one, and only ωB97M-V has a term for dispersion.", "search": "At each distance r²SCAN searched the spins and the numbers of filled σ, π, δ and φ orbitals, in the like double-zeta basis, with real orbitals and the symmetry C2v. It moved one electron at a time, tried the neighbouring distances' configurations and orbitals, and tried opposite spins on the two atoms. The other methods ranked up to twelve of its configurations within 2 eV of its lowest, in that basis. Its own lowest few and each of theirs were then run in the triple-zeta basis, where each method gives its lowest. They all start from r²SCAN's orbitals, so they can miss a state that it puts higher or lacks, as where Hartree–Fock would part the two spins further, or slide into another of the same symmetry. No solution's stability was tested, so one may be a saddle point, and too high. For each free atom, up to eight within 2 eV were run in every method. A d-block atom was also run from every high-spin filling of its s and d orbitals, and of their hybrids. Under about 100 eV, Hartree–Fock then made a like search of its own for the pair, and gives the lower of its two results. MP2 and CCSD(T) weren't run on that search's states.", "correlated_methods": "CCSD(T) is unrestricted MP2 in the triple-zeta basis, plus the difference between CCSD(T) and MP2 in the double-zeta one, without its highest empty orbitals. For the pair it's the lowest over the configurations that are lowest in r²SCAN, ωB97M-V or MP2. A run with an amplitude over 0.6 has broken down, and isn't counted, for the pair or for an atom. CCSD(T) also needs the same Hartree–Fock determinant in both bases. So under 100 eV it isn't given where a jump in the difference between their MP2 correlation energies suggests otherwise, as at about 0.2% of points. MP2 and CCSD(T) correlate the outer 19 of the 93 electrons, and are given only at distances where a gap still lies between those and the rest. In MP2 tests of four heavy pairs that freeze shallow shells, that raised the repulsion by up to 4% at 20 to 110 eV, and by up to 16% at a few eV.", "formulas": "ZBL, Kr–C and Molière aren't calculations of this pair. They're the general screened Coulomb formulas that simulators of sputtering and implantation use, with the last two on Firsov's screening length, as in SDTrimSP's manual (Mutzke et al., report IPP 2019-02).", "numerical_checks": "A sample of 89 pairs was searched again, about twice as widely. Atoms with open d shells are the hardest to search, and there is one such atom in 39 of those pairs, and two in 14. Of the sample's 1845 distances, the second search was over 0.05 eV lower at 5 (at worst by 0.08 eV, for Mg–La at 2.2 Å, or 4% of its energy of 2.11 eV), and the first at 4 (at worst by 0.12 eV, for Br–Zr at 2 Å, or 7.1% of its energy of -1.67 eV). At 24 test geometries of 12 pairs, a much finer grid, exact integrals on the same density, and dropping fewer nearly dependent functions each moved r²SCAN's repulsion by at most 0.004 eV, and at most 0.7%.", "lab_check": "This sort of pair hasn't been checked against measurements, which we have only for pairs of noble gases. Pairs of noble gases missed our check against 26 curves of 14 pairs, which were fitted to the scattering of fast beams between 1954 and 1974, and mostly come from one review (Leonas, Sov. Phys. Usp. 15, 266 (1973)). At the middles of those curves, from 0.4 to 78 eV, r²SCAN's closest approach is off by a mean 5.4% (the mark was 5%, the signed mean is +3.7% and the worst 13%), CCSD(T)'s by 5.4% and the ZBL formula's by 9.7%. In its changes between pairs, of a mean 0.61 Å, r²SCAN is off by 21% (the mark was a third), with the right sign in 219 of the 222 over 0.1 Å.", "doubts": ["CCSD(T) puts the free La atom's configuration that is lowest in r²SCAN 0.4 eV over another. So the two methods' curves end in unlike atoms, and r²SCAN's last few eV are less sure, as are the formulas' errors against them.", "Some of these results are doubtful; see the notes after them."], "free_atoms_in_r²SCAN": {"Kr": {"spin": 0, "highest_filled_level_eV": -9.65}, "La": {"spin": 3, "highest_filled_level_eV": -2.94, "spin_in_other_methods": {"LDA": 1, "PBE0": 1, "ωB97M-V": 1, "MP2": 1, "CCSD(T)": 1}}}, "energies_eV": [{"distance_Å": 0.35, "r²SCAN": 7928.8, "LDA": 7906.1, "PBE0": 7924.8, "ωB97M-V": 7930.1, "Hartree–Fock": 7947.3, "ZBL": 8158.5, "Kr–C": 7637.8, "Molière": 8551.0}, {"distance_Å": 0.4, "r²SCAN": 5418.6, "LDA": 5400.1, "PBE0": 5416.3, "ωB97M-V": 5420.7, "Hartree–Fock": 5437.2, "MP2": 5430.9, "CCSD(T)": 5432.6, "ZBL": 5643.0, "Kr–C": 5255.0, "Molière": 6150.0}, {"distance_Å": 0.45, "r²SCAN": 3849.3, "LDA": 3833.3, "PBE0": 3847.9, "ωB97M-V": 3851.3, "Hartree–Fock": 3868.1, "MP2": 3861.7, "CCSD(T)": 3863.0, "ZBL": 4012.6, "Kr–C": 3711.4, "Molière": 4519.7}, {"distance_Å": 0.5, "r²SCAN": 2837.6, "LDA": 2823.3, "PBE0": 2836.8, "ωB97M-V": 2839.7, "Hartree–Fock": 2857.4, "MP2": 2850.4, "CCSD(T)": 2851.6, "ZBL": 2918.1, "Kr–C": 2678.6, "Molière": 3374.7}, {"distance_Å": 0.6, "r²SCAN": 1646.1, "LDA": 1635.8, "PBE0": 1645.6, "ωB97M-V": 1648.5, "Hartree–Fock": 1661.4, "ZBL": 1626.4, "Kr–C": 1469.6, "Molière": 1945.7}, {"distance_Å": 0.7, "r²SCAN": 975.0, "LDA": 965.9, "PBE0": 974.8, "ωB97M-V": 976.7, "Hartree–Fock": 990.9, "MP2": 984.2, "CCSD(T)": 985.3, "ZBL": 955.4, "Kr–C": 850.2, "Molière": 1157.2}, {"distance_Å": 0.8, "r²SCAN": 591.0, "LDA": 583.8, "PBE0": 591.1, "ωB97M-V": 592.6, "Hartree–Fock": 604.2, "MP2": 597.9, "CCSD(T)": 599.0, "ZBL": 583.6, "Kr–C": 511.2, "Molière": 703.3}, {"distance_Å": 0.9, "r²SCAN": 378.7, "LDA": 372.9, "PBE0": 379.2, "ωB97M-V": 380.3, "Hartree–Fock": 390.6, "MP2": 384.6, "CCSD(T)": 385.7, "ZBL": 367.6, "Kr–C": 316.2, "Molière": 434.4}, {"distance_Å": 1.0, "r²SCAN": 254.6, "LDA": 249.6, "PBE0": 255.1, "ωB97M-V": 256.1, "Hartree–Fock": 265.5, "MP2": 259.6, "CCSD(T)": 260.8, "ZBL": 237.6, "Kr–C": 199.8, "Molière": 271.7}, {"distance_Å": 1.1, "r²SCAN": 176.2, "LDA": 171.7, "PBE0": 176.5, "ωB97M-V": 177.4, "Hartree–Fock": 186.0, "MP2": 180.4, "CCSD(T)": 181.5, "ZBL": 157.0, "Kr–C": 128.2, "Molière": 171.6}, {"distance_Å": 1.2, "r²SCAN": 123.8, "LDA": 119.6, "PBE0": 124.0, "ωB97M-V": 124.8, "Hartree–Fock": 132.2, "MP2": 127.3, "CCSD(T)": 128.3, "ZBL": 105.8, "Kr–C": 83.28, "Molière": 109.3}, {"distance_Å": 1.3, "r²SCAN": 87.07, "LDA": 83.49, "PBE0": 87.24, "ωB97M-V": 87.97, "Hartree–Fock": 94.45, "MP2": 89.74, "CCSD(T)": 90.66, "ZBL": 72.64, "Kr–C": 54.61, "Molière": 70.13}, {"distance_Å": 1.4, "r²SCAN": 61.33, "LDA": 58.3, "PBE0": 61.37, "ωB97M-V": 62.18, "Hartree–Fock": 67.58, "MP2": 63.5, "CCSD(T)": 64.32, "ZBL": 50.68, "Kr–C": 36.08, "Molière": 45.25}, {"distance_Å": 1.5, "r²SCAN": 43.41, "LDA": 40.92, "PBE0": 43.45, "ωB97M-V": 44.26, "Hartree–Fock": 48.67, "MP2": 45.2, "CCSD(T)": 45.93, "ZBL": 35.9, "Kr–C": 23.99, "Molière": 29.35}, {"distance_Å": 1.6, "r²SCAN": 30.97, "LDA": 28.6, "PBE0": 30.93, "ωB97M-V": 31.43, "Hartree–Fock": 35.41, "MP2": 32.24, "CCSD(T)": 32.75, "ZBL": 25.78, "Kr–C": 16.03, "Molière": 19.12}, {"distance_Å": 1.8, "r²SCAN": 15.76, "LDA": 13.87, "PBE0": 15.63, "ωB97M-V": 15.97, "Hartree–Fock": 18.96, "MP2": 16.39, "CCSD(T)": 16.81, "ZBL": 13.77, "Kr–C": 7.249, "Molière": 8.209}, {"distance_Å": 2.0, "r²SCAN": 8.077, "LDA": 6.596, "PBE0": 7.925, "ωB97M-V": 8.127, "Hartree–Fock": 10.26, "MP2": 8.432, "CCSD(T)": 8.661, "ZBL": 7.652, "Kr–C": 3.322, "Molière": 3.568}, {"distance_Å": 2.2, "r²SCAN": 4.153, "LDA": 3.003, "PBE0": 4.008, "ωB97M-V": 4.089, "Hartree–Fock": 5.585, "MP2": 4.406, "CCSD(T)": 4.421, "ZBL": 4.383, "Kr–C": 1.538, "Molière": 1.566}, {"distance_Å": 2.4, "r²SCAN": 2.02, "LDA": 1.257, "PBE0": 1.937, "ωB97M-V": 2.005, "Hartree–Fock": 3.079, "MP2": 2.238, "CCSD(T)": 2.274, "ZBL": 2.569, "Kr–C": 0.718, "Molière": 0.693}, {"distance_Å": 2.6, "r²SCAN": 0.941, "LDA": 0.404, "PBE0": 0.894, "ωB97M-V": 0.923, "Hartree–Fock": 1.673, "MP2": 1.107, "CCSD(T)": 1.103, "ZBL": 1.532, "Kr–C": 0.338, "Molière": 0.309}, {"distance_Å": 2.8, "r²SCAN": 0.425, "LDA": 0.051, "PBE0": 0.407, "ωB97M-V": 0.413, "Hartree–Fock": 0.929, "MP2": 0.568, "CCSD(T)": 0.539, "ZBL": 0.926, "Kr–C": 0.16, "Molière": 0.139}, {"distance_Å": 3.0, "r²SCAN": 0.187, "LDA": -0.071, "PBE0": 0.192, "ωB97M-V": 0.189, "Hartree–Fock": 0.542, "MP2": 0.321, "CCSD(T)": 0.278, "ZBL": 0.566, "Kr–C": 0.076, "Molière": 0.062}, {"distance_Å": 3.25, "r²SCAN": 0.058, "LDA": -0.098, "PBE0": 0.086, "ωB97M-V": 0.081, "Hartree–Fock": 0.307, "MP2": 0.194, "CCSD(T)": 0.142, "ZBL": 0.309, "Kr–C": 0.03, "Molière": 0.023}, {"distance_Å": 3.5, "r²SCAN": 0.014, "LDA": -0.089, "PBE0": 0.046, "ωB97M-V": 0.04, "Hartree–Fock": 0.194, "MP2": 0.141, "CCSD(T)": 0.087, "ZBL": 0.17, "Kr–C": 0.012, "Molière": 0.009}], "closest_approach": {"about": "The turning point of a head-on collision with that energy in the centre-of-mass frame, by interpolating each method's energies.", "values": [{"energy_eV": 1, "distance_Å": {"r²SCAN": 2.584, "LDA": 2.446, "PBE0": 2.571, "ωB97M-V": 2.579, "Hartree–Fock": 2.774, "MP2": 2.63, "CCSD(T)": 2.627, "ZBL": 2.769, "Kr–C": 2.313, "Molière": 2.31}, "formulas'_errors_in_%_of_r²SCAN's_distance": {"ZBL": 7.2, "Kr–C": -10.5, "Molière": -10.6}, "of_the_methods_but_Hartree–Fock": {"spread_in_%_of_r²SCAN's_distance": 7.1, "against_ZBL": "all stop the atoms closer together"}}, {"energy_eV": 3, "distance_Å": {"r²SCAN": 2.292, "LDA": 2.2, "PBE0": 2.281, "ωB97M-V": 2.288, "Hartree–Fock": 2.409, "MP2": 2.314, "CCSD(T)": 2.318, "ZBL": 2.341, "Kr–C": 2.026, "Molière": 2.042}, "formulas'_errors_in_%_of_r²SCAN's_distance": {"ZBL": 2.1, "Kr–C": -11.6, "Molière": -10.9}, "of_the_methods_but_Hartree–Fock": {"spread_in_%_of_r²SCAN's_distance": 5.1, "against_ZBL": "all stop the atoms closer together"}}, {"energy_eV": 10, "distance_Å": {"r²SCAN": 1.936, "LDA": 1.889, "PBE0": 1.931, "ωB97M-V": 1.939, "Hartree–Fock": 2.008, "MP2": 1.948, "CCSD(T)": 1.957, "ZBL": 1.907, "Kr–C": 1.718, "Molière": 1.753}, "formulas'_errors_in_%_of_r²SCAN's_distance": {"ZBL": -1.5, "Kr–C": -11.2, "Molière": -9.4}, "of_the_methods_but_Hartree–Fock": {"spread_in_%_of_r²SCAN's_distance": 3.5, "against_ZBL": "they disagree on the sign"}}, {"energy_eV": 30, "distance_Å": {"r²SCAN": 1.609, "LDA": 1.587, "PBE0": 1.609, "ωB97M-V": 1.614, "Hartree–Fock": 1.652, "MP2": 1.621, "CCSD(T)": 1.626, "ZBL": 1.554, "Kr–C": 1.445, "Molière": 1.495}, "formulas'_errors_in_%_of_r²SCAN's_distance": {"ZBL": -3.5, "Kr–C": -10.2, "Molière": -7.1}, "of_the_methods_but_Hartree–Fock": {"spread_in_%_of_r²SCAN's_distance": 2.4, "against_ZBL": "all stop the atoms farther apart"}}, {"energy_eV": 100, "distance_Å": {"r²SCAN": 1.261, "LDA": 1.25, "PBE0": 1.261, "ωB97M-V": 1.263, "Hartree–Fock": 1.283, "MP2": 1.269, "CCSD(T)": 1.272, "ZBL": 1.215, "Kr–C": 1.157, "Molière": 1.22}, "formulas'_errors_in_%_of_r²SCAN's_distance": {"ZBL": -3.6, "Kr–C": -8.2, "Molière": -3.2}, "of_the_methods_but_Hartree–Fock": {"spread_in_%_of_r²SCAN's_distance": 1.7, "against_ZBL": "all stop the atoms farther apart"}}, {"energy_eV": 300, "distance_Å": {"r²SCAN": 0.958, "LDA": 0.953, "PBE0": 0.958, "ωB97M-V": 0.959, "Hartree–Fock": 0.967, "MP2": 0.962, "CCSD(T)": 0.963, "ZBL": 0.946, "Kr–C": 0.911, "Molière": 0.979}, "formulas'_errors_in_%_of_r²SCAN's_distance": {"ZBL": -1.2, "Kr–C": -4.8, "Molière": 2.2}, "of_the_methods_but_Hartree–Fock": {"spread_in_%_of_r²SCAN's_distance": 1.1, "against_ZBL": "all stop the atoms farther apart"}}, {"energy_eV": 1000, "distance_Å": {"r²SCAN": 0.695, "LDA": 0.693, "PBE0": 0.695, "ωB97M-V": 0.695, "Hartree–Fock": 0.698, "MP2": 0.697, "CCSD(T)": 0.697, "ZBL": 0.691, "Kr–C": 0.669, "Molière": 0.729}, "formulas'_errors_in_%_of_r²SCAN's_distance": {"ZBL": -0.6, "Kr–C": -3.7, "Molière": 4.9}, "of_the_methods_but_Hartree–Fock": {"spread_in_%_of_r²SCAN's_distance": 0.5, "against_ZBL": "all stop the atoms farther apart"}}, {"energy_eV": 3000, "distance_Å": {"r²SCAN": 0.4906, "LDA": 0.4897, "PBE0": 0.4905, "ωB97M-V": 0.4907, "Hartree–Fock": 0.4917, "MP2": 0.4914, "CCSD(T)": 0.4915, "ZBL": 0.4955, "Kr–C": 0.4823, "Molière": 0.521}, "formulas'_errors_in_%_of_r²SCAN's_distance": {"ZBL": 1.0, "Kr–C": -1.7, "Molière": 6.2}, "of_the_methods_but_Hartree–Fock": {"spread_in_%_of_r²SCAN's_distance": 0.4, "against_ZBL": "all stop the atoms closer together"}}]}, "momentum_transfer_cross_section": {"about": "The classical scattering integral of 1 − cos θ over the impact area, at that energy in the centre-of-mass frame, by our own quadrature. A calculated curve counts only where it's positive, so the pair's attraction is left out. The nuclear stopping is the energy that the moving atom loses to one at rest, integrated over the impact area, and so is that area times half its loss in a head-on collision. It's for the elements' mean masses, and leaves out electronic stopping.", "values": [{"energy_eV": 100, "area_Å²": {"r²SCAN": 5.83, "LDA": 5.72, "PBE0": 5.83, "ωB97M-V": 5.86, "Hartree–Fock": 6.06, "MP2": 5.91, "CCSD(T)": 5.94, "ZBL": 5.37, "Kr–C": 4.82, "Molière": 5.28}, "formulas'_errors_in_%_of_r²SCAN's_area": {"ZBL": -7.9, "Kr–C": -17.3, "Molière": -9.4}, "nuclear_stopping": {"Kr on La": {"energy_in_the_laboratory_eV": 160, "eV_Å²": {"r²SCAN": 438.0, "ZBL": 404.0}}, "La on Kr": {"energy_in_the_laboratory_eV": 266, "eV_Å²": {"r²SCAN": 727.0, "ZBL": 669.0}}}}, {"energy_eV": 300, "area_Å²": {"r²SCAN": 3.5, "LDA": 3.46, "PBE0": 3.51, "ωB97M-V": 3.52, "Hartree–Fock": 3.59, "MP2": 3.54, "CCSD(T)": 3.55, "ZBL": 3.32, "Kr–C": 3.07, "Molière": 3.49}, "formulas'_errors_in_%_of_r²SCAN's_area": {"ZBL": -5.1, "Kr–C": -12.3, "Molière": -0.3}, "nuclear_stopping": {"Kr on La": {"energy_in_the_laboratory_eV": 481, "eV_Å²": {"r²SCAN": 791.0, "ZBL": 750.0}}, "La on Kr": {"energy_in_the_laboratory_eV": 797, "eV_Å²": {"r²SCAN": 1310.0, "ZBL": 1240.0}}}}, {"energy_eV": 1000, "area_Å²": {"r²SCAN": 1.85, "LDA": 1.84, "PBE0": 1.86, "ωB97M-V": 1.86, "Hartree–Fock": 1.88, "MP2": 1.87, "CCSD(T)": 1.87, "ZBL": 1.84, "Kr–C": 1.72, "Molière": 2.03}, "formulas'_errors_in_%_of_r²SCAN's_area": {"ZBL": -1.0, "Kr–C": -7.3, "Molière": 9.2}, "nuclear_stopping": {"Kr on La": {"energy_in_the_laboratory_eV": 1603, "eV_Å²": {"r²SCAN": 1400.0, "ZBL": 1380.0}}, "La on Kr": {"energy_in_the_laboratory_eV": 2658, "eV_Å²": {"r²SCAN": 2310.0, "ZBL": 2290.0}}}}, {"energy_eV": 3000, "area_Å²": {"r²SCAN": 0.981, "LDA": 0.977, "PBE0": 0.981, "ωB97M-V": 0.981, "Hartree–Fock": 0.986, "MP2": 0.98, "CCSD(T)": 0.98, "ZBL": 0.982, "Kr–C": 0.928, "Molière": 1.1}, "formulas'_errors_in_%_of_r²SCAN's_area": {"ZBL": 0.2, "Kr–C": -5.4, "Molière": 11.9}, "nuclear_stopping": {"Kr on La": {"energy_in_the_laboratory_eV": 4810, "eV_Å²": {"r²SCAN": 2210.0, "ZBL": 2220.0}}, "La on Kr": {"energy_in_the_laboratory_eV": 7973, "eV_Å²": {"r²SCAN": 3670.0, "ZBL": 3680.0}}}}]}, "electronic_states": {"about": "In r²SCAN. The screening is the energy as a share of the bare nuclei's repulsion. The spin is the excess of electrons with one spin over those with the other, or 2S. Where S² is well over S(S + 1), the determinant mixes several spin states, and its spin needn't be the true ground state's. Other methods' spins are given where their lowest configuration's differs. A dipole is positive if the second atom's end is. The next configuration's energy is over the lowest's, and is given only where one that was run lies within 1 eV. It has to differ in its numbers of σ, π, δ or φ electrons, or of doubly filled orbitals.", "values": [{"distance_Å": 0.35, "screening": 0.0939, "electrons": "34 σ, 39 π, 16 δ, 4 φ", "spin": 1, "S²": 0.76, "highest_filled_level_eV": -3.6, "dipole_D": -2.33, "next_configuration_eV": 0.72, "starts_tried": 12}, {"distance_Å": 0.4, "screening": 0.0734, "electrons": "35 σ, 38 π, 16 δ, 4 φ", "spin": 3, "S²": 3.76, "highest_filled_level_eV": -3.94, "dipole_D": -0.23, "starts_tried": 13}, {"distance_Å": 0.45, "screening": 0.0586, "electrons": "36 σ, 37 π, 16 δ, 4 φ", "spin": 1, "S²": 0.75, "highest_filled_level_eV": -3.45, "dipole_D": 0.15, "next_configuration_eV": 0.45, "starts_tried": 17}, {"distance_Å": 0.5, "screening": 0.048, "electrons": "36 σ, 37 π, 16 δ, 4 φ", "spin": 1, "S²": 0.75, "highest_filled_level_eV": -3.82, "dipole_D": -0.38, "next_configuration_eV": 0.58, "starts_tried": 22}, {"distance_Å": 0.6, "screening": 0.0334, "electrons": "36 σ, 39 π, 16 δ, 2 φ", "spin": 7, "S²": 15.77, "highest_filled_level_eV": -3.28, "dipole_D": -0.3, "next_configuration_eV": 0.88, "starts_tried": 28}, {"distance_Å": 0.7, "screening": 0.0231, "electrons": "36 σ, 40 π, 17 δ", "spin": 1, "S²": 0.76, "highest_filled_level_eV": -2.1, "dipole_D": -0.29, "next_configuration_eV": 0.39, "starts_tried": 21}, {"distance_Å": 0.8, "screening": 0.016, "electrons": "37 σ, 40 π, 16 δ", "spin": 1, "S²": 0.76, "highest_filled_level_eV": -2.69, "dipole_D": 0.68, "starts_tried": 12}, {"distance_Å": 0.9, "screening": 0.0115, "electrons": "37 σ, 40 π, 16 δ", "spin": 1, "S²": 0.76, "highest_filled_level_eV": -2.57, "dipole_D": 0.94, "starts_tried": 12}, {"distance_Å": 1.0, "screening": 0.00862, "electrons": "37 σ, 40 π, 16 δ", "spin": 1, "S²": 0.76, "highest_filled_level_eV": -2.52, "dipole_D": 0.9, "next_configuration_eV": 0.75, "starts_tried": 14}, {"distance_Å": 1.1, "screening": 0.00656, "electrons": "37 σ, 40 π, 16 δ", "spin": 1, "S²": 0.77, "highest_filled_level_eV": -2.6, "dipole_D": 0.85, "next_configuration_eV": 0.31, "starts_tried": 16}, {"distance_Å": 1.2, "screening": 0.00503, "electrons": "37 σ, 41 π, 15 δ", "spin": 3, "S²": 3.76, "highest_filled_level_eV": -2.69, "dipole_D": 2.44, "spin_in_other_methods": {"LDA": 1, "PBE0": 1, "ωB97M-V": 1, "Hartree–Fock": 5, "MP2": 1, "CCSD(T)": 1}, "next_configuration_eV": 0.03, "starts_tried": 20}, {"distance_Å": 1.3, "screening": 0.00383, "electrons": "38 σ, 40 π, 15 δ", "spin": 1, "S²": 0.85, "highest_filled_level_eV": -2.43, "dipole_D": 0.77, "spin_in_other_methods": {"Hartree–Fock": 5}, "next_configuration_eV": 0.15, "starts_tried": 21}, {"distance_Å": 1.4, "screening": 0.00291, "electrons": "39 σ, 40 π, 14 δ", "spin": 3, "S²": 3.76, "highest_filled_level_eV": -2.9, "dipole_D": -1.57, "next_configuration_eV": 0.45, "starts_tried": 25}, {"distance_Å": 1.5, "screening": 0.0022, "electrons": "39 σ, 40 π, 14 δ", "spin": 3, "S²": 3.76, "highest_filled_level_eV": -2.81, "dipole_D": -0.82, "next_configuration_eV": 0.49, "starts_tried": 21}, {"distance_Å": 1.6, "screening": 0.00168, "electrons": "39 σ, 40 π, 14 δ", "spin": 3, "S²": 3.76, "highest_filled_level_eV": -2.44, "dipole_D": -0.18, "spin_in_other_methods": {"LDA": 1, "PBE0": 1, "ωB97M-V": 1, "MP2": 1, "CCSD(T)": 1}, "next_configuration_eV": 0.06, "starts_tried": 20}, {"distance_Å": 1.8, "screening": 0.00096, "electrons": "40 σ, 40 π, 13 δ", "spin": 1, "S²": 0.76, "highest_filled_level_eV": -2.77, "dipole_D": 0.01, "next_configuration_eV": 0.25, "starts_tried": 18}, {"distance_Å": 2.0, "screening": 0.000547, "electrons": "40 σ, 40 π, 13 δ", "spin": 1, "S²": 0.77, "highest_filled_level_eV": -2.74, "dipole_D": -0.22, "next_configuration_eV": 0.25, "starts_tried": 23}, {"distance_Å": 2.2, "screening": 0.000309, "electrons": "40 σ, 40 π, 13 δ", "spin": 1, "S²": 0.79, "highest_filled_level_eV": -2.85, "dipole_D": -0.91, "next_configuration_eV": 0.03, "starts_tried": 25}, {"distance_Å": 2.4, "screening": 0.000164, "electrons": "40 σ, 41 π, 12 δ", "spin": 1, "S²": 1.49, "highest_filled_level_eV": -2.58, "dipole_D": -1.76, "next_configuration_eV": 0.08, "starts_tried": 23}, {"distance_Å": 2.6, "screening": 8.28e-05, "electrons": "40 σ, 41 π, 12 δ", "spin": 1, "S²": 1.53, "highest_filled_level_eV": -2.72, "dipole_D": -1.87, "spin_in_other_methods": {"Hartree–Fock": 3}, "next_configuration_eV": 0.04, "starts_tried": 24}, {"distance_Å": 2.8, "screening": 4.03e-05, "electrons": "40 σ, 41 π, 12 δ", "spin": 1, "S²": 1.56, "highest_filled_level_eV": -2.85, "dipole_D": -1.9, "spin_in_other_methods": {"Hartree–Fock": 3}, "next_configuration_eV": 0.02, "starts_tried": 25}, {"distance_Å": 3.0, "screening": 1.9e-05, "electrons": "39 σ, 41 π, 13 δ", "spin": 3, "S²": 3.75, "highest_filled_level_eV": -2.61, "dipole_D": -1.71, "spin_in_other_methods": {"LDA": 1, "PBE0": 1, "ωB97M-V": 1, "MP2": 1, "CCSD(T)": 1}, "next_configuration_eV": 0.0, "starts_tried": 30}, {"distance_Å": 3.25, "screening": 6.42e-06, "electrons": "39 σ, 41 π, 13 δ", "spin": 3, "S²": 3.75, "highest_filled_level_eV": -2.72, "dipole_D": -1.52, "spin_in_other_methods": {"LDA": 1, "PBE0": 1, "ωB97M-V": 1, "MP2": 1, "CCSD(T)": 1}, "next_configuration_eV": 0.02, "starts_tried": 29}, {"distance_Å": 3.5, "screening": 1.66e-06, "electrons": "39 σ, 41 π, 13 δ", "spin": 3, "S²": 3.75, "highest_filled_level_eV": -2.8, "dipole_D": -1.26, "spin_in_other_methods": {"LDA": 1, "PBE0": 1, "ωB97M-V": 1, "MP2": 1, "CCSD(T)": 1}, "next_configuration_eV": 0.02, "starts_tried": 22}]}, "convergence_with_the_basis": [{"distance_Å": 0.5, "r²SCAN_eV": {"double_zeta": 2877.8, "triple_zeta": 2837.6, "quadruple_zeta": 2824.6}, "triple_over_quadruple_in_%": 0.5}, {"distance_Å": 1.0, "r²SCAN_eV": {"double_zeta": 257.7, "triple_zeta": 254.6, "quadruple_zeta": 253.0}, "triple_over_quadruple_in_%": 0.6}, {"distance_Å": 1.6, "r²SCAN_eV": {"double_zeta": 31.22, "triple_zeta": 30.97, "quadruple_zeta": 30.73}, "triple_over_quadruple_in_%": 0.8}, {"distance_Å": 2.2, "r²SCAN_eV": {"double_zeta": 4.195, "triple_zeta": 4.153, "quadruple_zeta": 4.1}, "triple_over_quadruple_in_%": 1.3}], "against_VASP": {"about": "How close VASP's PAW files can come. These are other runs than those above: r²SCAN without spin and with Fermi smearing of 0.3 eV, for the pair and its atoms, so that both codes treat spin and occupations alike. The values are free energies. VASP had its PBE-made files, a cubic box of 11 Å and the stated cutoff. Its error is against PySCF with all electrons, and includes those of its frozen cores, its overlapping spheres, its cutoff and its box, and that of PySCF's basis. The box's reached 3.5% in tests with Cs, at 3 eV. VASP's error is given as a percentage only where the all-electron repulsion is over 3 eV. A null is a run that didn't converge or finish, as VASP's may not where its spheres overlap far.", "values": [{"distance_Å": 1.0, "all_electrons_eV": 254.6, "VASP_eV": {"Kr and La_s at 400 eV": 200.2, "Kr and La at 400 eV": 242.0, "Kr_GW and La_GW at 900 eV": 247.2}, "error_in_%": {"Kr and La_s at 400 eV": -21.4, "Kr and La at 400 eV": -5.0, "Kr_GW and La_GW at 900 eV": -2.9}}, {"distance_Å": 1.1, "all_electrons_eV": 176.1, "VASP_eV": {"Kr and La_s at 400 eV": 151.4, "Kr and La at 400 eV": 172.8, "Kr_GW and La_GW at 900 eV": 177.3}, "error_in_%": {"Kr and La_s at 400 eV": -14.0, "Kr and La at 400 eV": -1.9, "Kr_GW and La_GW at 900 eV": 0.7}}, {"distance_Å": 1.2, "all_electrons_eV": 123.6, "VASP_eV": {"Kr and La_s at 400 eV": 115.0, "Kr and La at 400 eV": 122.5, "Kr_GW and La_GW at 900 eV": 125.4}, "error_in_%": {"Kr and La_s at 400 eV": -6.9, "Kr and La at 400 eV": -0.9, "Kr_GW and La_GW at 900 eV": 1.5}}, {"distance_Å": 1.3, "all_electrons_eV": 86.94, "VASP_eV": {"Kr and La_s at 400 eV": 87.67, "Kr and La at 400 eV": 87.09, "Kr_GW and La_GW at 900 eV": 88.15}, "error_in_%": {"Kr and La_s at 400 eV": 0.8, "Kr and La at 400 eV": 0.2, "Kr_GW and La_GW at 900 eV": 1.4}}, {"distance_Å": 1.4, "all_electrons_eV": 61.45, "VASP_eV": {"Kr and La_s at 400 eV": 66.86, "Kr and La at 400 eV": 62.25, "Kr_GW and La_GW at 900 eV": 62.14}, "error_in_%": {"Kr and La_s at 400 eV": 8.8, "Kr and La at 400 eV": 1.3, "Kr_GW and La_GW at 900 eV": 1.1}}, {"distance_Å": 1.5, "all_electrons_eV": 43.58, "VASP_eV": {"Kr and La_s at 400 eV": 50.39, "Kr and La at 400 eV": 44.4, "Kr_GW and La_GW at 900 eV": 43.81}, "error_in_%": {"Kr and La_s at 400 eV": 15.6, "Kr and La at 400 eV": 1.9, "Kr_GW and La_GW at 900 eV": 0.5}}, {"distance_Å": 1.6, "all_electrons_eV": 30.92, "VASP_eV": {"Kr and La_s at 400 eV": 36.75, "Kr and La at 400 eV": 31.51, "Kr_GW and La_GW at 900 eV": 30.89}, "error_in_%": {"Kr and La_s at 400 eV": 18.9, "Kr and La at 400 eV": 1.9, "Kr_GW and La_GW at 900 eV": -0.1}}, {"distance_Å": 1.8, "all_electrons_eV": 15.68, "VASP_eV": {"Kr and La_s at 400 eV": 18.13, "Kr and La at 400 eV": 15.86, "Kr_GW and La_GW at 900 eV": 15.56}, "error_in_%": {"Kr and La_s at 400 eV": 15.6, "Kr and La at 400 eV": 1.2, "Kr_GW and La_GW at 900 eV": -0.7}}, {"distance_Å": 2.0, "all_electrons_eV": 7.945, "VASP_eV": {"Kr and La_s at 400 eV": 8.642, "Kr and La at 400 eV": 7.956, "Kr_GW and La_GW at 900 eV": 7.867}, "error_in_%": {"Kr and La_s at 400 eV": 8.8, "Kr and La at 400 eV": 0.1, "Kr_GW and La_GW at 900 eV": -1.0}}, {"distance_Å": 2.2, "all_electrons_eV": 3.941, "VASP_eV": {"Kr and La_s at 400 eV": 4.144, "Kr and La at 400 eV": 3.916, "Kr_GW and La_GW at 900 eV": 3.892}, "error_in_%": {"Kr and La_s at 400 eV": 5.2, "Kr and La at 400 eV": -0.6, "Kr_GW and La_GW at 900 eV": -1.3}}, {"distance_Å": 2.4, "all_electrons_eV": 1.884, "VASP_eV": {"Kr and La_s at 400 eV": 1.96, "Kr and La at 400 eV": 1.859, "Kr_GW and La_GW at 900 eV": 1.851}}]}, "notes_on_the_results": {"doubts": ["At 2.2 Å a coupled-cluster amplitude is over 0.25, so one determinant describes the pair poorly, and MP2 and CCSD(T) are less sure there."]}, "run_times": ["a free atom's levels in PySCF, in r²SCAN and then Hartree–Fock, to choose its frozen core, 2 runs (1 atoms): 3 to 38 s each on 16 vCPUs (AMD EPYC, Intel Xeon).", "all-electron runs of a free atom in PySCF: a search of its configurations in r²SCAN, and then LDA, PBE0, ωB97M-V, Hartree–Fock, MP2 and CCSD(T), 2 runs (1 atoms): 44 to 1,109 s each on 16 vCPUs (Intel Xeon).", "all-electron runs of the pair at each distance in PySCF: a search of its configurations in r²SCAN, and then LDA, PBE0, ωB97M-V, Hartree–Fock, MP2 and CCSD(T) (2 atoms): 6,195 s on 32 vCPUs (AMD EPYC).", "a search of the pair's configurations, in all-electron Hartree–Fock in PySCF (2 atoms): 6,954 s on 16 vCPUs (AMD EPYC).", "all-electron runs of a free atom in PySCF, from each high-spin filling of its s and d orbitals: r²SCAN, LDA, PBE0, ωB97M-V, Hartree–Fock, MP2 and CCSD(T) (1 atoms): 570 s on 16 vCPUs (AMD EPYC).", "all-electron r²SCAN single points without spin in PySCF, of the pair and its atoms (2 atoms): 167 s on 16 vCPUs (AMD EPYC)."]}